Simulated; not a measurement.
{"formula": "Rb5Li6B11O22", "space_group": "C2", "property": "the band gap in LAK, TASK, mTASK or HLE17, semilocal stand-ins for a hybrid", "method": {"name": "a meta-GGA made for gaps, starting from the crystal as relaxed in r²SCAN", "program": "VASP 6.6.1", "settings": {"functional": "TASK"}, "run_in": "TASK", "in_general": "Each meta-GGA is self-consistent on the ground state's structure and magnetic order, without spin–orbit coupling. Against measured gaps, our mean signed errors for s–p semiconductors and for insulators over 4.5 eV were: TASK +0.1 and −0.5 eV, mTASK +0.4 and +0.5, LAK −0.2 and −2.4, HLE17 −0.3 and −1.7, and r²SCAN −0.6 and −2.5. All were low for oxides with empty d shells, and TASK averaged −0.7 in oxides and fluorides. VASP gives the levels, and our own scripts find the band edges. Any check in GPAW calls Libxc through a wrapper of our own for LAK and HLE17, and makes some of its PAW files afresh."}, "values": {"band_gap_in_TASK_in_eV": 7.4, "excess_of_the_least_direct_gap_over_the_band_gap_in_TASK_in_eV": 0.1}, "structure": {"cell": {"a": 11.636, "b": 7.111, "c": 13.756, "beta": 106.98}, "sites": [["Rb", "2a", 0, 0, 0], ["Rb", "4c", 0.1795, 0.145, 0.7873], ["Rb", "4c", 0.2019, 0.3383, 0.4112], ["Li", "4c", 0.0805, 0.5249, 0.5946], ["Li", "4c", 0.2084, 0.3115, 0.046], ["Li", "4c", 0.2254, 0.6758, 0.7678], ["B", "2b", 0, 0.1488, 0.5], ["B", "4c", 0.0053, 0.8547, 0.4093], ["B", "4c", 0.0127, 0.7161, 0.7654], ["B", "4c", 0.0485, 0.4173, 0.164], ["B", "4c", 0.1457, 0.5602, 0.9257], ["B", "4c", 0.1572, 0.9091, 0.3162], ["O", "2b", 0, 0.3376, 0.5], ["O", "2b", 0, 0.7477, 0.5], ["O", "4c", 0.0462, 0.0453, 0.5892], ["O", "4c", 0.0517, 0.5333, 0.2454], ["O", "4c", 0.0629, 0.4119, 0.9144], ["O", "4c", 0.0633, 0.75, 0.6813], ["O", "4c", 0.07, 0.8637, 0.2253], ["O", "4c", 0.1181, 0.7105, 0.8587], ["O", "4c", 0.1305, 0.8771, 0.4067], ["O", "4c", 0.1408, 0.3125, 0.1587], ["O", "4c", 0.2362, 0.4805, 0.6831], ["O", "4c", 0.2504, 0.0558, 0.0012]], "relaxed_in": "r²SCAN", "starting_structure": "a measured one from the Crystallography Open Database"}, "notes_on_the_results": {"notes": ["Band gap in TASK, by VASP, on the structure that r²SCAN gave: 7.40 eV, indirect, from a point near k = (0, 0.65, 0) to Γ. The least direct gap is 7.50 eV, at Γ. Here k is in the reciprocal axes of the conventional cell.", "Band gap in r²SCAN itself, by our DFT code in the ground state: 4.99 eV, indirect, from a point near k = (0, 0.67, 0) to Γ."]}, "run_times": {"this_calculation": ["VASP, TASK ground state and band-edge search (44 atoms, 24 k-points): 18 min on 16 vCPUs (AMD EPYC)."]}}